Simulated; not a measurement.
{"film": "amorphous Ga–Zn oxide (Ga:Zn = 1:1)", "defect": "an oxygen vacancy", "series": "Oxygen vacancies in amorphous Ga–Zn oxide (Ga:Zn = 1:1), from site to site", "method": "Plane-wave PAW DFT in our DFT code, at the one k-point (¼, ¼, ¼) and at the film's own fixed lattice. r²SCAN found the structures, with the middle of a smooth cutoff at 330 eV in the searches and then at 540 eV. HSE06, DD-PBE0 and HISS are single points at those structures, at 510 eV. DD-PBE0 has 1/ε∞ = 0.306 of exact exchange, by the film's calculated ε∞, and HISS is a double range-separated hybrid. An even number of electrons was relaxed without spin, and then tested for a lower magnetic state in r²SCAN, but in the hybrids only at saddles with a narrow gap. \"HSE06, relaxed\" is no single point, but has each structure converged again in HSE06. At each charge DFT relaxed starting structures about the site, and for a full shell that stayed there a learned potential proposed more. The lowest form at the site was taken, which needn't be the lowest in the cell. Where hops were searched, it then settled, step by step, into any lower minimum that it reaches with its electrons kept, either over less than 0.2 eV or, if that minimum is no hop away, by a way no higher than its lowest hop. Values are for the settled form unless they say otherwise. A vacancy lies at that O site of the perfect film which is left over when all O are matched to those by the least movement, so it can move while trapped electrons stay on some of the same metals. An ionised one often settles at another site, and its main level then includes that move. Annealing, which wasn't done, would let an ionised one find lower sites and the glass close up further about it, and so raise its levels. A formation energy has the Fermi level at the conduction edge, counts O from ½O₂ and H from ½H₂ at rest, and has Kumagai and Oba's correction for a charge's images. A level (q/q′) is the Fermi level at which those charges tie. Levels are counted from the same method's conduction edge in the perfect cell, with its atoms at rest, so a negative one is in the gap and a positive one in the band. That edge is at Γ, from a 2×2×2 mesh. Electrons that spread over more than a quarter of the atoms are the band's, and give no value. Atoms' shares and charges, lengths and harmonic wavenumbers are r²SCAN's. A free energy adds the ideal gas and three modes for each atom that comes or goes, and no other change in the film's vibrations or edges. To see whether the glass itself had relaxed, each full shell's form was undone, with any missing O put back in the best of up to 25 holes. A form one hop away wasn't, and may include such a gain. It's the end of one of the lowest few hops, and others may end lower. In, Ga and Zn count as bonded to O within 2.65, 2.35 and 2.5 Å, and to H within 2.45, 2.2 and 2.25. A bond to O is broken or made if it passes that by 0.15 Å on both sides. Coordinates are in Å from the O, the vacant site, the H or the middle of two H.", "film's_making": "The film is modelled by 8 cubic, periodic and stoichiometric cells of 162 atoms, with no surface and no hydrogen of their own. A learned potential cooled each from a melt, at 10 K/ps from 1,900 to 700 K, at no pressure. r²SCAN relaxed the cells to zero pressure, though a cube keeps a shear stress of about 1 GPa, and aged them: it put a vacancy (neutral, and +2) or a proton at each O, or a hydride beside each metal atom, relaxed, undid that and relaxed again, and kept any form that was over 0.04 eV lower with no O–O or metal–metal bond. A wider search can still find lower ones. A sputtered or ALD film isn't made so, and its structure may differ.", "known_errors": "At 34 sites r²SCAN's search was repeated with twice the effort and another seed. Of their 60 forms, 49 kept their energy within 0.05 eV. Seven came out lower, by up to 0.4 eV (about 30% of r²SCAN's gap), and four higher, by up to 0.75. Forms in five compositions were relaxed again in cells eight times as large, in r²SCAN at the lower cutoff and with no new search. Some bare vacancies then gave their electrons to the band, and fell by 0.4 to 1.5 eV (30% of r²SCAN's gap or more), so the small cell can hold forms that a film wouldn't. They were all three neutral ones whose filled level lay within 0.3 eV of the conduction edge, three of 13 from there to 0.7, and seven of nine at +1 within 0.6, but none of 13 deeper forms. With electrons kept at the defect, 39 levels moved by 0.05 eV (root mean square; 4% of that gap), and 81 formation energies by 0.06, but 20 others, in which more than five atoms move over 0.5 Å, by 0.18 (15%). At the same structures, 16 r²SCAN levels differed in VASP by 0.04 eV, and 40 formation energies by 0.07 (root mean squares; 3 and 5% of the gap). From each method's conduction edge, 29 levels lay on average 0.57 eV higher in r²SCAN than in the RPA with G₀W₀'s edge, and 0.40 higher in HSE06 (19 and 14% of G₀W₀'s gap). DD-PBE0's and HISS's differed from the RPA's by 2 and 5% of it (root mean squares), though their gaps are 17% wider. Where the ionised vacancy barely stays at its site, how far it settles depends on the search. ", "lab_check": "We found no measured thermodynamic level or formation energy of this defect in an amorphous film, so those and their trends with composition are unchecked. In crystalline ZnO, each method makes the vacancy deep, with no stable +1 charge, as is observed. Its filled level's depth there was 32% (1.0 eV) less than its absorption peak's energy in HSE06, which misses our bar of 0.8 eV, and 9 to 11% less in DD-PBE0 and HISS. With no bar set, 53 neutral vacancies' filled levels in amorphous InGaZnO₄ were compared with the mean optical depths of states in two sorts of transistor, which were put down to vacancies only by comparison with DFT. On average HSE06's were 17 and 31% too shallow, DD-PBE0's 36 and 13% too deep, and HISS's within 15%. HSE06's gap of amorphous InGaZnO₄ is 21% under measured ones, and DD-PBE0's and HISS's are 8 to 9% over.", "cell": {"atoms": "Ga36 Zn36 O90", "side_Å": 12.7, "film's_density_g/cm³": 5.17}, "site": "cell 5, site 85 (Ga2Zn), an O that was chosen at random, apart from its cell's others", "that_O_in_the_perfect_film": {"its_metals_(and_how_many_O_each_has)": "Ga at 1.81 Å (4 O), Ga at 1.85 Å (5 O), Zn at 1.96 Å (5 O)", "Bader_charge_e": -1.3, "electron's_potential_energy_over_the_mean_at_O_eV": 0.19, "atoms_within_3.5_Å_xyz": "O 0.00 0.00 0.00; Ga 1.52 0.99 0.01; Ga 0.05 -1.23 -1.38; Zn -0.24 -0.39 1.90; O 1.77 0.68 1.85; O 0.96 -0.04 -2.59; O -1.26 -2.58 -0.28; O -2.88 0.29 0.39; O -1.47 -0.78 -2.42; O 1.24 -2.55 -0.86; O 0.82 -2.01 2.03; O 1.16 2.74 -0.32; Ga -2.67 -1.54 0.32; O -1.65 2.18 -1.76; Zn -0.72 0.97 -3.03; O 3.12 0.68 -1.06; O -2.24 -1.46 2.14; Ga 0.27 -3.36 0.65; O -1.07 1.00 3.14"}, "cell's_gap_eV": {"r²SCAN": 1.92, "HSE06": 3.17, "DD-PBE0": 4.44, "HISS": 4.1, "HSE06, relaxed": 3.19}, "calculated_static_permittivity_in_the_correction": 10.8, "charges": [{"charge": "+2", "starting_structures": "30, of which 1 went to another place or bonding", "film's_change": {"furthest_move": "Zn by 1.79 Å", "move_over_0.5_Å": "10 Zn, 4 Ga and 17 O", "bonds_broken": "2 Ga–O and 14 Zn–O", "bonds_made": "3 Ga–O and 10 Zn–O"}, "atoms_within_3.5_Å_xyz": "Zn -0.51 0.20 1.51; O 1.10 -1.62 -0.45; O 1.28 0.94 1.26; Ga 2.15 -0.24 0.14; O -2.29 0.10 0.58; Ga 0.20 -1.59 -2.09; O 0.12 -1.56 2.26; O -1.41 -0.75 -2.27; O -1.65 2.06 -1.56; O -1.26 -2.84 0.21; Zn -0.68 1.00 -2.91; O 0.99 -0.19 -2.98; Ga 0.44 -3.05 1.05; Ga -2.68 -1.79 0.52; Ga -3.01 1.16 -0.80; O 3.19 0.62 -1.24", "formation_energy_eV": {"r²SCAN": 3.34, "HSE06": 3.65, "DD-PBE0": 4.77, "HISS": 4.55, "HSE06, relaxed": 3.66}, "of_which_the_images'_correction_in_r²SCAN_eV": 0.43}, {"charge": "+1", "starting_structures": "6, of which 1 gave electrons to the conduction band", "trapped_electrons": {"of_the_highest_filled_level": "Ga with 3 O has 42% (and gains 0.58 e)"}, "film's_change": {"furthest_move": "O by 1.05 Å", "move_over_0.5_Å": "1 O, 1 Ga and 1 Zn", "bonds_broken": "1 Ga–O and 1 Zn–O", "bonds_made": "1 Ga–O and 2 Zn–O"}, "trapped_electrons'_Kohn–Sham_level_eV": {"r²SCAN": -1.09, "HSE06": -1.76, "DD-PBE0": -2.89, "HISS": -2.41, "HSE06, relaxed": -1.76}, "formation_energy_eV": {"r²SCAN": 4.57, "HSE06": 4.75, "DD-PBE0": 5.4, "HISS": 5.57, "HSE06, relaxed": 4.77}, "of_which_the_images'_correction_in_r²SCAN_eV": 0.12}, {"charge": "0", "starting_structures": "34, of which 6 gave electrons to the conduction band", "trapped_electrons": {"of_the_highest_filled_level": "Ga with 2 O has 19% (and gains 0.85 e), Ga with 3 O has 9% (and gains 0.41 e), Zn with 5 O has 6% (and gains -0.01 e)", "closest_of_those_metals": "Ga–Ga at 2.43 Å, against 3.00 in the perfect film"}, "film's_change": {"furthest_move": "Zn by 0.75 Å", "move_over_0.5_Å": "2 Zn and 1 Ga", "bonds_broken": "2 Ga–O", "bonds_made": "2 Zn–O"}, "atoms_within_3.5_Å_xyz": "Ga 0.88 0.80 0.16; Ga 0.30 -0.99 -1.38; O 1.43 0.56 1.95; O -2.56 0.31 0.40; Zn -0.36 -0.77 2.55; O 0.88 2.60 -0.09; O -1.38 -0.78 -2.29; O 1.14 -2.54 -0.90; O 0.84 -2.09 1.98; O -1.37 -2.73 -0.07; O 1.01 -0.11 -2.90; Ga -2.66 -1.55 0.45; O -1.60 2.15 -1.80; Zn -0.68 0.97 -3.10; Ga 0.24 -3.40 0.63; Ga -3.04 1.40 -0.98", "trapped_electrons'_Kohn–Sham_level_eV": {"r²SCAN": -1.69, "HSE06": -2.6, "DD-PBE0": -3.77, "HISS": -3.34, "HSE06, relaxed": -2.64}, "formation_energy_eV": {"r²SCAN": 3.58, "HSE06": 3.38, "DD-PBE0": 3.47, "HISS": 3.71, "HSE06, relaxed": 3.37}, "a_lower_form_one_hop_away": {"hop": "the vacancy moves", "barrier_in_r²SCAN_eV": 2.49, "formation_energy_eV": {"r²SCAN": 3.5, "HSE06": 3.33, "DD-PBE0": 3.45, "HISS": 3.68, "HSE06, relaxed": 3.33}}}], "level_(+2/0)_from_the_conduction_edge_eV": {"r²SCAN": 0.12, "HSE06": -0.14, "DD-PBE0": -0.65, "HISS": -0.42, "HSE06, relaxed": -0.15}, "that_level_with_the_lower_forms_one_hop_away_eV": {"r²SCAN": 0.08, "HSE06": -0.16, "DD-PBE0": -0.66, "HISS": -0.43, "HSE06, relaxed": -0.17}, "stable_charge_at_the_conduction_edge,_before_any_hop": {"r²SCAN": "+2", "HSE06": "0", "DD-PBE0": "0", "HISS": "0", "HSE06, relaxed": "0"}, "those_methods_agree_on_it": false, "levels_with_every_charge_at_the_chosen_site_eV": {"(+2/+1)": {"r²SCAN": 1.23, "HSE06": 1.11, "DD-PBE0": 0.64, "HISS": 1.02, "HSE06, relaxed": 1.1}, "(+1/0)": {"r²SCAN": -0.99, "HSE06": -1.38, "DD-PBE0": -1.93, "HISS": -1.86, "HSE06, relaxed": -1.4}}, "correlation_energy_U_there,_the_second_electron's_level_less_the_first's_eV": {"r²SCAN": -2.22, "HSE06": -2.48, "DD-PBE0": -2.57, "HISS": -2.88, "HSE06, relaxed": -2.5}, "notes": ["At charge +2, the film doesn't go back once the defect is undone, but in r²SCAN stays 0.57 eV over where it began."], "note_on_the_runs": "A run of rough relaxations has up to four, with the time of all and the steps of the longest.", "run_times": ["rough r²SCAN relaxations of a search, in our DFT code, 39 runs (161 to 162 atoms): 54 to 2,109 s each on 4 vCPUs (AMD EPYC, Intel Xeon).", "relaxations with a learned potential, and not DFT, 2 runs (161 atoms): 5 s each on one shared H100.", "r²SCAN relaxation and single point, in our DFT code, 5 runs (161 to 162 atoms): 135 to 489 s each on 8 vCPUs (AMD EPYC, Intel Xeon).", "single points in HSE06, DD-PBE0, HISS, with the search for lower states, in our DFT code, 4 runs (161 to 162 atoms): 37 to 74 s each on one H100.", "HSE06 relaxation and single point, in our DFT code, 4 runs (161 to 162 atoms): 20 to 34 s each on one H100.", "the molecule O₂ in each method, in our DFT code (2 atoms): 79 s on one H200.", "r²SCAN force constants by finite differences, in our DFT code (162 atoms): 493 s on 8 vCPUs (Intel Xeon).", "single points in r²SCAN, HSE06, DD-PBE0, HISS, with the search for lower states, in our DFT code (162 atoms): 117 s on one H100.", "single points in HSE06, with the search for lower states, in our DFT code (162 atoms): 39 s on one H100."]}